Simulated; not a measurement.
{"formula": "Pa3PuN7", "space_group": "Cmcm", "property": "orbital make-up of the electronic states", "method": {"name": "r²SCAN, with Löwdin's projections of the states", "program": "our DFT code", "known_error": "In our tests on 61 crystals, our DFT code and VASP agreed within 0.05 eV on a centre and 1 point on a share nine times in ten, but another choice of orbitals often changes a share by 10 to 60% of itself, and typically moves a centre by 0.1 eV, or by 0.3 for an early metal's d and 0.7 for a metal's p."}, "notes": ["Our DFT code projects the states on free atoms' orbitals, made orthogonal by Löwdin's method, and our own script averages over energy, so counts and shares are approximate.", "A shell's centre is the mean energy of the middle 80% of its filled states, over all its element's atoms, and its marks are the means around their 10% and 90% points. Its count includes its share of the bonds, so a formally empty shell has one too.", "What a shell has below the lowest energy that is counted, as in the 2s bands of N, O and F, is left out, so its count can be short.", "Energies are from the valence-band top, and states are counted down to −12 eV. A shell may have gaps between its marks, so its centre is a mean and needn't be a level. Weight in a distant band can pull a mark far out, and the centre too.", "In reality the 5f states of Pa and Pu are much changed by spin–orbit coupling and by correlation, which are left out, so their figures are only a rough guide.", "The shares of the highest filled and the lowest empty state are means over any states that are degenerate with them. Those within 0.3 eV can differ, since a flatter band nearby can outweigh that state.", "The rest of the states lies in shells that aren't named, such as most elements' outer s, or in no orbital, as between the atoms. Most metals' empty p shells aren't projected on, so their neighbours' counts and shares take in part of that weight.", "The d shells of Pa and Pu are wide enough to take in part of the neighbours' states, so their weight in the filled states can be too high.", "The remaining notes are on the crystal's structure and ground state.", "Few compounds of Pa have been made, so a missing competing phase is likelier than usual.", "A partly filled 5f shell has several states in r²SCAN, and a calculation can end in one that is up to 0.1 eV per atom above the lowest, with another gap and another ranking of the magnetic orders.", "r²SCAN puts the filled 5f levels of plutonium too high and the empty ones too low, so the real gap may be much wider than r²SCAN's.", "r²SCAN can choose the wrong magnetic order, or give one to a crystal that really has none."], "caution": "The crystal's structure or ground state is in some doubt; see the notes after the results.", "values": {"filled_shells": {"Pa 6d": {"electrons_per_atom": 1.8, "centre_eV": -3.63, "lower_mark_eV": -6.5, "upper_mark_eV": -2.0}, "Pa 5f": {"electrons_per_atom": 1.5, "centre_eV": -2.06, "lower_mark_eV": -3.9, "upper_mark_eV": -1.0}, "Pu 6d": {"electrons_per_atom": 1.7, "centre_eV": -3.68, "lower_mark_eV": -5.6, "upper_mark_eV": -1.9}, "Pu 5f": {"electrons_per_atom": 5.0, "centre_eV": -1.67, "lower_mark_eV": -3.4, "upper_mark_eV": -0.3}, "N 2p": {"electrons_per_atom": 3.6, "centre_eV": -2.78, "lower_mark_eV": -4.5, "upper_mark_eV": -1.2}}, "shares_within_0.3_eV_of_the_valence_band_top_percent": {"Pu 5f": 68, "N 2p": 18, "Pa 5f": 8, "Pa 6d": 2, "Pu 6d": 1, "the rest": 2}, "shares_within_0.3_eV_of_the_conduction_band_bottom_percent": {"Pu 5f": 70, "Pa 5f": 13, "N 2p": 13, "Pa 6d": 2, "the rest": 1}, "shares_of_the_highest_filled_state_percent": {"Pu 5f": 62, "N 2p": 23, "Pa 5f": 11, "Pa 6d": 2, "the rest": 2}, "shares_of_the_lowest_empty_state_percent": {"Pu 5f": 75, "Pa 5f": 14, "N 2p": 9, "Pa 6d": 1, "the rest": 1}}, "structure": {"cell": {"a": 7.571, "b": 10.735, "c": 7.608}, "sites": [["Pa", "4a", 0, 0, 0], ["Pa", "8g", 0.2341, 0.2618, 0.25], ["Pu", "4b", 0, 0.5, 0], ["N", "4c", 0, 0.1345, 0.25], ["N", "4c", 0, 0.4054, 0.25], ["N", "4c", 0, 0.8711, 0.25], ["N", "16h", 0.2194, 0.3758, 0.5241]], "relaxed_in": "r²SCAN", "starting_structure": "a calculated one from the Alexandria database"}, "ground_state": {"method": "r²SCAN", "program": "our DFT code", "energy_above_hull_meV_per_atom": 36, "magnetic_order": "antiferromagnetic"}, "notes_on_the_results": {"notes": ["The remaining notes are on the crystal's structure and ground state.", "The ground state's moments on plutonium are the spins alone, without the orbital moments that spin–orbit coupling brings. The real moments on plutonium, and their order, may be quite different, or they may vanish.", "In its magnetic order, a distortion strains the crystal by up to 0.7% and shifts atoms by up to 0.07 Å, which is averaged out in the structure that is given.", "The ground state's band edges weren't searched for again with spin–orbit coupling, so its gap with that may be too wide."]}, "run_times": {"this_property": ["Our DFT code, r²SCAN single point with density of states (44 atoms, 60 k-points, 360-point k-mesh for the density of states, spin-polarised): 9.5 min on 16 vCPUs (Intel Xeon)."]}}